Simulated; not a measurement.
{"formula": "Cu3NbSe2S2", "space_group": "Cmm2", "property": "Seebeck coefficient against doping and temperature", "of": {"carriers": "electrons"}, "method": {"name": "Boltzmann equation at a constant relaxation time, on HSE06's bands with spin–orbit coupling, as our own script fitted them to its levels and r²SCAN's", "program": "The DFT code and BoltzTraP2 26.3.1", "known_error": "In our only tests with gaps over 1 eV in r²SCAN, on three oxides and TiCoSb, whose gaps reach 2.2 eV, it fell short of all 14 measured coefficients, typically by a third."}, "notes": ["BoltzTraP2 interpolated the bands from 280 k-points that symmetry leaves distinct, and misses further points near the edges by about 1 meV.", "Each mass is that of one parabolic band with as many electrons and the same conductivity or Seebeck coefficient.", "The values without an axis are for grains of all orientations side by side.", "While one sign of carrier conducts, the coefficient depends on how the relaxation time changes with energy, and not on its length. The second set of values has scattering in proportion to the density of states, which in doped crystals missed measurements by more, nearly always falling short, and sometimes had the wrong sign.", "The highest power factor is sought among the dopings of 10¹⁷ to 10²¹ per cm³ that give the coefficient the carriers' own sign, and leave the Fermi level within 0.5 eV of the gap.", "Doping only moves the Fermi level in the static crystal's bands, which is crude at 10²¹ per cm³. Phonon drag and polarons are left out, and whether the crystal can be so doped or so heated isn't calculated.", "The remaining notes are on the crystal's structure and ground state.", "r²SCAN puts Cu's and Ag's filled d levels too high, so such a compound's gap is typically 0.6 to 1.1 eV too narrow, and can close."], "values": {"net_doping_per_cm3": [1e+18, 1e+19, 1e+20, 1e+21], "seebeck_coefficient_microvolt_per_K": {"300 K": [-603, -406, -217, -73], "600 K": [-695, -497, -301, -122], "900 K": [-740, -542, -344, -154]}, "seebeck_coefficient_with_scattering_by_density_of_states_microvolt_per_K": {"300 K": [-519, -325, -157, -43], "600 K": [-632, -435, -243, -79], "900 K": [-685, -487, -291, -107]}, "seebeck_coefficient_by_axis_microvolt_per_K": {"a": {"300 K": [-596, -399, -213, -73], "600 K": [-692, -494, -299, -122], "900 K": [-739, -541, -344, -154]}, "b": {"300 K": [-599, -402, -215, -73], "600 K": [-693, -495, -300, -121], "900 K": [-738, -540, -343, -152]}, "c": {"300 K": [-616, -418, -225, -74], "600 K": [-700, -502, -305, -123], "900 K": [-743, -545, -347, -155]}}, "conductivity_over_relaxation_time_1e18_per_ohm_m_s": {"300 K": [0.025, 0.25, 2.5, 23], "600 K": [0.023, 0.23, 2.3, 21], "900 K": [0.02, 0.2, 2.0, 18]}, "conductivity_over_relaxation_time_by_axis_1e18_per_ohm_m_s": {"a": {"300 K": [0.029, 0.29, 2.8, 25], "600 K": [0.026, 0.26, 2.6, 23], "900 K": [0.023, 0.23, 2.2, 20]}, "b": {"300 K": [0.024, 0.24, 2.3, 21], "600 K": [0.022, 0.22, 2.1, 19], "900 K": [0.019, 0.19, 1.9, 17]}, "c": {"300 K": [0.022, 0.22, 2.3, 22], "600 K": [0.022, 0.22, 2.2, 21], "900 K": [0.019, 0.19, 1.9, 18]}}, "fermi_level_above_the_conduction_band_bottom_eV": {"300 K": [-0.11, -0.05, 0.02, 0.15], "600 K": [-0.28, -0.16, -0.04, 0.13], "900 K": [-0.48, -0.3, -0.12, 0.1]}, "conductivity_mass_in_electron_masses": {"300 K": [1.1, 1.1, 1.1, 1.2], "600 K": [1.2, 1.2, 1.2, 1.3], "900 K": [1.4, 1.4, 1.4, 1.6]}, "seebeck_mass_in_electron_masses": {"300 K": [2.3, 2.3, 2.4, 2.5], "600 K": [2.4, 2.4, 2.4, 2.3], "900 K": [2.3, 2.3, 2.2, 2.1]}, "highest_power_factor_over_relaxation_time_1e10_W_per_m_K2_s": {"300 K": 14, "600 K": 33, "900 K": 44}, "doping_at_that_power_factor_per_cm3": {"300 K": 3e+20, "600 K": 6e+20, "900 K": 7e+20}, "seebeck_coefficient_at_that_power_factor_microvolt_per_K": {"300 K": -132, "600 K": -158, "900 K": -178}, "gap_of_these_bands_eV": 2.29}, "structure": {"cell": {"a": 7.763, "b": 8.004, "c": 5.568}, "sites": [["Cu", "2a", 0, 0, 0], ["Cu", "4c", 0.25, 0.25, 0.4815], ["Nb", "2a", 0, 0, 0.4952], ["Se", "4d", 0.2585, 0, 0.7445], ["S", "4e", 0, 0.2344, 0.2519]], "relaxed_in": "r²SCAN", "starting_structure": "a calculated one from the Materials Project"}, "ground_state": {"method": "r²SCAN", "program": "dft", "energy_above_hull_meV_per_atom": 0, "magnetic_order": "none"}, "notes_on_the_results": {"notes": ["The bands are r²SCAN's, corrected by a fit to HSE06's own levels at 50 k-points. Near the edges the fit misses a point that is left out of it by about 8 meV, on average.", "The bands have a gap of 2.29 eV, against a gap of 1.61 eV in r²SCAN with spin–orbit coupling.", "Within 0.3 eV of their bottom, the conduction bands have minima at the zone-boundary point k = (0, 0, 0.5) (one valley) and at the zone-boundary point k = (0.5, 0.5, 0) (2 valleys, 0.02 eV higher). Here k is in the reciprocal axes of the conventional cell. Valleys with a barrier of under 15 meV between them count as one."]}, "run_times": {"this_property": ["r²SCAN+SOC single point with band energies, 4 runs (8 atoms, 48 k-points): from 10 s (bands at 34 k-points) to 32 s (bands at 111 k-points) on 16 vCPUs (AMD EPYC), summing to 85 s.", "r²SCAN+SOC single point with band energies, 3 runs (8 atoms, 48 k-points): from 18 s (bands at 15 k-points) to 31 s (bands at 8 k-points) on 4 vCPUs (AMD EPYC), summing to 69 s.", "Gaussian-process model of a hybrid's correction to the bands, 4 runs: 2 to 3 s each on 4 vCPUs (AMD EPYC), summing to 10 s.", "HSE06+SOC single point with band energies, 3 runs (8 atoms, 3×3×3 k-mesh, light settings): from 81 s (bands at 12 k-points) to 2.2 min (bands at 18 k-points) on 16 vCPUs (AMD EPYC), summing to 5.3 min.", "BoltzTraP2, band interpolation and Boltzmann transport (8 atoms, 18 bands, 280 irreducible k-points): 9 s on 4 vCPUs (AMD EPYC).", "BoltzTraP2, band interpolation and search for valleys (8 atoms, 18 bands, 280 irreducible k-points): 4 s on 4 vCPUs (AMD EPYC).", "Together these used 1.9 vCPU-hours."]}}